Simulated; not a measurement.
{"formula": "CoAl6Si2", "space_group": "P-62m", "property": "surface energy and work function", "of": {"face": "(1 0 -1 0)", "termination": "Al, with Si at 0.23 Å beneath it as cut"}, "method": {"name": "r²SCAN on a slab", "program": "dft", "known_error": "In our r²SCAN tests, work functions were 0.2 eV too low on average and up to 0.7 (37 faces of 16 crystals), and five elements' mean surface energies within 21% of measurement; compounds' are untested."}, "notes": ["The surface stress is rough: in our test on one face of a metal, it went from 0.8 to 1.9 N/m with the mesh and the thickness.", "The slab is bare and stoichiometric. A learned potential (PET-OMat) chose its cut and starting positions, from which r²SCAN relaxed it. A reconstruction may have been missed, and no other thickness was tried.", "The remaining notes are on the crystal's structure and ground state.", "r²SCAN puts the magnetic metals Cr, Fe and Co too low in energy beside many of their compounds, so one that has been made can seem unstable, most of all where that element is among its competing phases."], "values": {"surface_energy_J_per_m2": 0.92, "work_function_eV": 4.06, "tensile_surface_stress_averaged_over_directions_N_per_m": 0.7, "outer_atoms_move_out_from_slab_middle_A": {"Al": -0.25}}, "structure": {"cell": {"a": 6.548, "c": 3.662}, "sites": [["Co", "1a", 0, 0, 0], ["Al", "3f", 0.3744, 0, 0], ["Al", "3g", 0.755, 0, 0.5], ["Si", "2d", "1/3", "2/3", 0.5]], "relaxed_in": "r²SCAN", "starting_structure": "a calculated one from the Alexandria database", "slab": {"atoms": 27, "thickness_A": 17.0, "surface_cell": {"a": 3.66, "b": 6.55, "gamma": 90.0}}}, "ground_state": {"method": "r²SCAN", "program": "dft", "energy_above_hull_meV_per_atom": 73, "magnetic_order": "none"}, "notes_on_the_results": {"notes": ["The cut breaks 25.0 Al–Si (2.52 to 2.76 Å) bonds per nm², besides 16.7 Al–Al (3.09 Å) contacts, for the two new faces together."]}, "run_times": {"this_property": ["The learned potential PET-OMat, first guess at the structure, which DFT may not use (9 atoms): 16 s on 4 vCPUs (AMD EPYC).", "The learned potential PET-OMat, screening and relaxations of candidate slabs, 3 runs (at most 112 atoms): from 43 s (1 face) to 7.6 min (12 faces) on 16 vCPUs, summing to 9.7 min.", "r²SCAN relaxation in a fixed cell, 2 runs (cell with vacuum): 88 s (27 atoms, 60 k-points, 5 steps) and 2.0 min (36 atoms, 40 k-points, 4 steps) on 4 vCPUs.", "r²SCAN relaxation in a fixed cell, 2 runs (cell with vacuum, 5 steps): 26 s (27 atoms, 36 k-points) and 45 s (36 atoms, 40 k-points) on 16 vCPUs (Intel Xeon).", "r²SCAN single point, 5 runs: from 29 s (9 atoms, 1,458 k-points) to 2.1 min (36 atoms, 75 k-points, cell with vacuum) on 4 vCPUs (Intel Xeon), summing to 6.7 min.", "r²SCAN single point, 2 runs (cell with vacuum): 14 s (27 atoms, 81 k-points) and 43 s (36 atoms, 75 k-points) on 16 vCPUs (Intel Xeon).", "Together these used 3.9 vCPU-hours.", "These runs were for 4 cuts of its faces together."]}}